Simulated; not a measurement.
{"material": "amorphous Sb₁₂Ge₇Se₈₁", "nominal_atomic_percent": {"Ge": 7.0, "Sb": 12.0, "Se": 81.0}, "how_its_cells_were_made": "A learned potential (a NEP) cooled 6 melts of about 100 atoms (starting temperature 1200 K) at 0.7 K/ps, under 0.3 GPa, and another, PET-MAD, annealed them. VASP, in r²SCAN+rVV10 without spin, then relaxed each glass's atoms and volume at 0 K. The melts were cooled under a load, which was chosen to bring six trial glasses near their measured densities. So fast a quench leaves more disorder than a real glass has, and the composition may really crystallise or unmix.", "cells": 6, "density": {"method": "The volume that VASP's r²SCAN+rVV10 gave after the learned potential's quench.", "known_error": "It was about 4% under the measured density in 32 chalcogenide glasses and films.", "g_per_cm3": 4.51}, "thermal_conductivity": {"method": "Calculated by the harmonic theory of Allen and Feldman, in r²SCAN+rVV10 without spin, by our plane-wave PAW DFT code. That relaxed each cell's atoms again at its volume, to 0.003 eV/Å, and found its force constants by perturbation theory, at 300 eV and Γ. They were interpolated to 4×4×4 wavevectors, with the long-ranged forces of the Born charges. Those forces are left out in cells 4 and 5, where the filled and empty levels at that k-point, which may be a defect's, lie within 0.5 eV, and the levels there are smeared by 0.05 eV. A mode's diffusivity sums its couplings to the others by the heat flux, and we gave that sum's delta function a Gaussian's standard deviation of 0.34 to 0.36 meV, which is four spacings of the lower half of the modes. The modes have Bose–Einstein statistics, and the structure is frozen at every temperature. Anharmonicity, the long free paths of sound waves, any electrons' heat and a film's interfaces are left out.", "known_error": "It usually reads low, and it failed its check on changes. For about 35 chalcogenide glasses and films at room temperature, it gave a median of about 0.75 of the measured value, and 0.6 to 1.15 for eight in ten. Most bulk selenides read about 0.7, as did Ge₂Sb₂Te₅, the best-measured film, while one laboratory's films and two Te-rich glasses mostly read high. It followed the changes among bulk Ge–Ga–Se glasses, but among like tellurides it did worse than assuming none. Other temperatures are unchecked, and many such glasses soften or crystallise below 600 K.", "numerical_tests": "In tests on about ten chalcogenide cells, another k-point moved the value at 300 K by up to 4%, and the recommended 500 eV by about 1% at most. Leaving out the Born charges' forces lowered it by 2 to 6%. VASP's force constants, with our own sum, gave 7% more in one cell. Twice the atoms moved GeSe₂'s by −1 ± 3%.", "cautions": ["Some of these results are doubtful; see the notes after them."], "at_300_k_w_per_m_k": 0.133, "its_standard_error_over_the_cells": 0.005, "by_cell_at_300_k_w_per_m_k": {"1": 0.115, "2": 0.141, "3": 0.132, "4": 0.121, "5": 0.138, "6": 0.149}, "thermal_diffusivity_at_300_k_mm2_per_s": 0.103, "by_temperature_w_per_m_k": {"100 K": 0.123, "150 K": 0.129, "200 K": 0.131, "250 K": 0.132, "300 K": 0.133, "400 K": 0.133, "500 K": 0.134, "600 K": 0.134}, "notes_on_the_results": {"cautions": ["In cells 1 and 2, some interpolated modes away from Γ are imaginary, and are left out."]}}, "minimum_thermal_conductivity": {"method": "Cahill and Pohl's formula, for comparison, with the speeds of sound from Voigt's averages of VASP's r²SCAN+rVV10 elastic constants. For those a learned potential proposed how the ions follow a strain.", "known_error": "It reads high. For about 35 chalcogenides, the value at 300 K was a median 1.3 times the measured one, and 1.1 to 2.1 for eight in ten. Such cells' Young's moduli average about 14% under the measured ones, so the speeds are probably a little low.", "longitudinal_and_transverse_speeds_km_per_s": [2.1, 1.12], "at_300_k_w_per_m_k": 0.24, "at_high_temperature_w_per_m_k": 0.25}, "thermodynamics": {"method": "Our harmonic sums over the same r²SCAN+rVV10 modes of our DFT code, at constant volume.", "known_error": "They weren't checked against measurements. They leave out anharmonicity, expansion, the glass transition and the configurational entropy.", "heat_capacity_j_per_g_k": {"100 K": 0.217, "150 K": 0.253, "200 K": 0.27, "250 K": 0.279, "300 K": 0.285, "400 K": 0.29, "500 K": 0.293, "600 K": 0.295}, "vibrational_entropy_at_300_k_j_per_k_and_mole_of_atoms": 43.9, "zero_point_energy_mev_per_atom": 24.4}, "vibrations": {"method": "Our sums over the same harmonic r²SCAN+rVV10 modes and Allen–Feldman diffusivities of our DFT code, with the cells pooled. A participation ratio is 1 where all atoms share a mode's energy equally.", "known_error": "They weren't checked against measurements. In four cells of various glasses, VASP's wavenumbers agreed within about 5 cm⁻¹ (root mean square). So small a cell describes the lowest band poorly, and overstates a localised mode's participation ratio.", "columns": ["per cent of the modes", "their mean diffusivity in mm²/s", "per cent of the conductivity at 300 K", "their mean participation ratio at Γ", "per cent of the infrared intensity at Γ, by the Born charges of cells 1, 2, 3 and 6"], "by_wavenumber_per_cm": {"0 to 20": [3.6, 0.395, 14.2, 0.42, 0.4], "20 to 40": [10.7, 0.25, 27.2, 0.49, 2.2], "40 to 60": [12.2, 0.175, 21.7, 0.48, 3.9], "60 to 80": [11.2, 0.128, 14.4, 0.45, 5.2], "80 to 100": [9.8, 0.095, 9.4, 0.39, 6.8], "100 to 120": [8.9, 0.066, 5.8, 0.33, 7.0], "120 to 140": [5.8, 0.033, 1.8, 0.21, 4.3], "140 to 160": [1.4, 0.019, 0.3, 0.08, 5.9], "160 to 180": [2.5, 0.027, 0.7, 0.08, 11.7], "180 to 200": [5.7, 0.023, 1.2, 0.13, 13.3], "200 to 220": [6.5, 0.022, 1.3, 0.14, 9.6], "220 to 240": [4.6, 0.013, 0.6, 0.09, 3.6], "240 to 260": [5.7, 0.01, 0.5, 0.09, 7.5], "260 to 280": [7.1, 0.01, 0.6, 0.08, 8.0], "280 to 300": [3.6, 0.007, 0.2, 0.05, 8.4], "300 to 320": [0.7, 0.005, 0.0, 0.04, 2.3], "320 to 340": [0.1, 0.0, 0.0, 0.02, 0.0]}}, "dielectric_response": {"method": "Perturbation theory in r²SCAN+rVV10 by our DFT code, on one shifted k-point, with the ions' part from the harmonic modes at Γ. One soft mode can dominate that part in a cell, so these are medians over cells 1, 2, 3 and 6.", "known_error": "These weren't checked against measurements, and defect levels in a quenched cell's gap can inflate them. In 99 chalcogenide cells the electronic constant was a median 6% above that of a method in VASP, and the static one 9%. In cells 1, 2, 3 and 6, the program warned that the k-points may be too few for this response.", "electronic_dielectric_constant": 8.59, "static_dielectric_constant": 15.0, "mean_born_charges_e": {"Ge": 2.4, "Sb": 2.92, "Se": -0.64}}, "run_times": ["r²SCAN+rVV10 relaxation, perturbation theory with a field and Allen–Feldman sums in our DFT code, 4 runs (100 atoms): 1,094 to 1,390 s each on 16 vCPUs (AMD EPYC).", "r²SCAN+rVV10 relaxation, perturbation theory and Allen–Feldman sums in our DFT code, 2 runs (100 atoms): 1,027 to 1,125 s each on 16 vCPUs (AMD EPYC)."]}